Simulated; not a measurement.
{"title": "HBr splitting its H–Br bond, from starts over ZnBr and O, on bare wurtzite ZnO(10-10) (after 1 HBr)", "sort": "a cation's further halogenation", "process": "chemical etching, by neutral molecules or atoms in a vacuum, with no ions, light or solvent", "equation": "*ZnBr + *O + HBr(g) → *ZnBr–Br + *O–H, where Br131 is shared with Zn115", "notation": "A star marks an atom that is bound to the rest of the solid, a dot a dangling bond, and (g) one molecule or atom in the gas. A cation is written with every halogen that touches it, shared ones included, and without its other anions, so that isn't its valence.", "surface": "bare wurtzite ZnO(10-10). The surface had already been through *Zn + *O + HBr(g) → *Zn–Br + *O–H. Each earlier step gave the lowest such product that a search found, whatever its barrier.", "molecules": ["HBr, hydrogen bromide"], "series": [{"series": "A molecule parts over two of the surface's atoms (the etchant: HBr; the proton's relay: none; the earlier steps: 1 × HBr on one cation; the atoms to which its halves are drawn: a cation and O)", "what_changes": "the surface and its site", "here": "bare wurtzite ZnO(10-10); Zn and O"}, {"series": "A molecule parts over two of the surface's atoms (the etchant: HBr; the proton's relay: none; the surface: bare wurtzite ZnO(10-10); the atoms to which its halves are drawn: Zn and O; the earlier steps' gas: HBr)", "what_changes": "the number of earlier steps on that atom", "here": "1"}, {"series": "A molecule parts over two of the surface's atoms (the etchant: HX; the proton's relay: none; the surface: bare wurtzite ZnO(10-10); the earlier steps: 1 × HX on one Zn; the atoms to which its halves are drawn: Zn and O)", "what_changes": "the halogen X", "here": "Br"}], "method": {"slab": "The slab was cut from the bulk crystal, with 4 bilayers, of which the lowest 2 are held. Its back is bare and relaxed. For this record DFT relaxed all but the 64 held atoms of the slab's 130 (Zn₆₄HO₆₄Br), in a periodic cell of 12.90 by 10.39 Å at 90° (1.34 nm²) that is 27.5 Å high. The cell's sides and the held atoms' places were set beforehand, with our DFT code, another plane-wave PAW code.", "dft": "Plane-wave PAW DFT in VASP 6.6.1, with a cutoff of 500 eV, the Γ point alone, Gaussian smearing of 0.01 eV and a dipole correction. Each gas is one molecule in a box, at the same cutoff. The PAW datasets are VASP's Br_GW, H_GW, O_GW_new and Zn_GW, whose projectors are applied in real space on slabs. Structures were converged on r²SCAN+rVV10's own forces, to 0.03 eV/Å unless a doubt says otherwise, by our optimiser, in which a learned potential only chooses the next point. Each energy is then a single point from a fresh start, with its total moment held at a whole number. Where a closed shell on a slab had orbitals that polarise easily, or a narrow gap, a start with opposed moments was tried too, and a triplet if that won, if the gap was narrow or, in r²SCAN+rVV10, if one atom had filled and empty levels close together. A molecule with a small gap was tried at other total moments. Other methods began from r²SCAN+rVV10's moments, and on a slab kept an open shell's total. The lowest state is given, and that search can miss a lower one. The values in HSE06-D3(BJ), rev-vdW-DF2 and RPBE are such single points on r²SCAN+rVV10's structures, and not those methods' own minima or saddles. RPBE has no dispersion term, so can put a state that dispersion binds, as it does a large adsorbed molecule, far too high. Short launches in RPBE start each run, seed its spins, and print the charges of r²SCAN+rVV10's orbitals, which they then hold still. Their energies and forces, of which VASP can warn, aren't used. HSE06's exact exchange is on VASP's coarser grid (PRECFOCK = Fast), which by an estimate puts about 1% of such cases off by 0.02 to 0.05 eV, or over 10% of a small value.", "search": "Paths were searched with the potential PET-MAD (PET-MAD-S 1.6, learned from r²SCAN without spin), with D3(BJ) added. From 5 choices of reacting atoms it relaxed 80 poses with the bonds half made, tried to climb from 9 of them to saddles, and drove the bonds from 26 other starts, and found 10 paths, repeats included. The choices were of these sorts: over two bonded atoms; over two atoms that aren't bonded. 3 of the lowest paths were then tried in DFT. The record gives one that runs downhill from the gas if there is one, and otherwise the lowest, preferring those without side reactions. A lower path, or another reaction altogether, may exist. Any barrier between the gas and the path's start wasn't searched for in DFT. Beside those counts, a second search from 27 new starts, with another learned potential, offered DFT one further path.", "zero_point_terms": "They are harmonic, from the vibrations of 12 atoms at and around the reacting bonds, with all the others held. DFT's are from central differences of 0.03 Å, which soften the turning of an X–H, so that a free H₂'s or HF's reads up to about 200i cm⁻¹. "}, "known_errors": ["This sort of step hasn't been checked against measurements. Where 17 saddles from the same search were set against experiments, mostly for small molecules on silicon and metals, r²SCAN+rVV10's energy from the gas was off by 0.38 eV on average (70% of their mean size), and too low in 16. These checks, and any counts of repeated searches, are from calculations in our DFT code, another code. The quickest 26 of 28 steps that were searched afresh in both codes had the same sort of outcome, though in one a search found only a part of the path. Their r²SCAN+rVV10 barriers and other energies differed by a mean 0.018 eV (under 2%), and by at most 0.05 eV but for two reaction energies (0.13 and 0.28 eV), whose searches probably found different products. The other 2 weren't compared.", "In a random 44 steps with a whole barrier, a harder search from another seed moved that by a mean 0.04 eV (3%), and lowered no highest saddle by over 0.05 eV, but in two it found only a barrier 0.3 or 0.5 eV (5 or 48%) higher. Of eight with a partial or stray path, it lowered one by 1.05 eV (75% of those barriers' mean). Of 11 with no barrier, it gave a saddle in one. ", "Energies are electronic ones, extrapolated to no smearing, with no zero-point, thermal or entropy terms and no spin–orbit coupling. They hold for this slab and coverage, and the slab's size wasn't varied for this case.", "A surface that earlier steps prepared may not be in its lowest form. "], "doubts": ["Some of these results are doubtful; see the notes after them."], "reacting_bonds": {"mechanism_searched": "The molecule's Br goes to Zn. Its H is drawn towards O, but may end elsewhere.", "site_and_mechanism": "over two atoms that aren't bonded", "bonds_to_form": ["Zn113–Br131"], "bonds_to_break": ["Br131–H132"], "pairs_that_the_search_drew_together": ["O123–H132"]}, "outcome": "No saddle was found, and the barrier is unknown. The path's start and end are nearly one structure, at -2.22 eV from the reactants apart, and the way there wasn't calculated.", "values": [{"quantity": "barrier", "definition": "No saddle was found, in r²SCAN+rVV10. The other methods didn't test that.", "eV": null}, {"quantity": "reaction energy", "definition": "The energy of the path's end less that of the reactants apart. It's negative where the step releases energy. The product is the minimum in which this path ends, and may not be the lowest.", "eV": {"r²SCAN+rVV10": -2.22, "HSE06-D3(BJ)": -2.3, "rev-vdW-DF2": -2.0, "RPBE": -1.59}, "agreement": "The slab's 3 methods with dispersion agree on the sign, and span 0.30 eV, or 14% of r²SCAN+rVV10's value. RPBE, without dispersion, has the same sign as r²SCAN+rVV10.", "zero_point_term_to_add_eV": {"r²SCAN+rVV10": 0.15}}], "states": {"about": "All of these are r²SCAN+rVV10's, unless a key names another method. An atom's number is its place in the cell, and a bonded neighbour is any atom within about 1.3 times the sum of the covalent radii, which at a saddle can be a mere contact. Energies count from the surface before the step, with any arriving gas far away. Stiff vibrations are the harmonic ones above 1300 cm⁻¹, of the atoms around the reacting bonds alone. A slab's gap and edges are those of the whole thin slab at its k-points, surface states and underside included, so they aren't the material's own. Where a molecule has no bound empty level, its LUMO is a state of its box. The dipole is the whole cell's, and is positive where its positive end is on top. Bader's charges are from VASP's smooth valence density, in basins that critic2 found, and in tests lay up to 0.23 e from those of our DFT code (about 6% of Si's, and 10% of H's). ", "in_order": [{"state": "the surface before the step", "is": "a minimum", "stiff_vibrations_per_cm": [3743], "bonded_neighbours_Å": {"Zn113": "O107 1.94, O105 1.95, O121 2.08, Br129 2.43", "O123": "Zn115 1.86, Zn99 1.89, Zn101 1.93"}, "bader_charges_e": {"Zn113": 1.22, "O123": -1.22}, "gap_eV": {"r²SCAN+rVV10": 1.26, "HSE06-D3(BJ)": 2.54}, "band_edges_from_the_vacuum_eV": {"r²SCAN+rVV10": {"highest_filled": -6.03, "lowest_empty": -4.77}, "HSE06-D3(BJ)": {"highest_filled": -6.87, "lowest_empty": -4.33}}, "dipole_e_Å": -0.1}, {"state": "the arriving gas", "is": "a molecule of HBr", "lengths_Å": {"Br131–H132": 1.42}, "stiff_vibrations_per_cm": [2650], "bonded_neighbours_Å": {"Br131": "H132 1.42", "H132": "Br131 1.42"}, "bader_charges_e": {"Br131": -0.13, "H132": 0.13}, "homo_lumo_gap_eV": {"r²SCAN+rVV10": 6.77, "HSE06-D3(BJ)": 7.31}}, {"state": "the path's end", "is": "a minimum", "energy_eV": -2.22, "lengths_Å": {"Zn113–Br131": 3.01, "Br131–H132": 2.8, "O123–H132": 0.97}, "stiff_vibrations_per_cm": [3707, 3741], "bonded_neighbours_Å": {"Zn113": "O107 1.98, O105 2.00, O121 2.12, Br129 2.47", "O123": "H132 0.97, Zn99 1.98, Zn101 2.02, Zn115 2.12", "Br131": "Zn115 2.35", "H132": "O123 0.97"}, "bader_charges_e": {"Zn113": 1.24, "O123": -1.32, "Br131": -0.58, "H132": 0.66, "sum over the atoms from the gas": 0.07}, "gap_eV": {"r²SCAN+rVV10": 1.27, "HSE06-D3(BJ)": 2.55}, "dipole_e_Å": -0.32, "other_bonds_since_the_reactants": "Zn115–Br131 formed"}]}, "structures": {"about": "Positions in Å of the reacting groups and the atoms that hold them, with the vacuum along +z. The minima and saddles are r²SCAN+rVV10's. The slab is periodic in its plane, so two bonded atoms may be printed a cell apart.", "the path's end": "Zn99 3.20 5.14 14.38; Zn101 6.57 5.19 14.41; O105 0.05 1.99 14.30; O107 3.16 2.03 14.39; Zn113 1.58 2.36 15.53; Zn115 4.79 2.46 15.39; O121 1.62 4.48 15.37; O123 4.86 4.58 15.28; Br129 -0.05 2.14 17.38; Br131 3.83 2.46 17.54; H132 4.84 4.73 16.24"}, "notes_on_the_results": {"doubts": ["Another proposed path, which might be lower, came to nothing in DFT. It reacted in another way first.", "One of the potential's lowest adsorbed complexes reacted as DFT relaxed it, by this step or another, so there may be a way with no barrier."]}, "run_times": ["search for the lowest product with the learned potential PET-MAD and D3(BJ), 2 runs (130 to 132 atoms): 280 to 349 s each on 16 vCPUs (AMD EPYC).", "r²SCAN+rVV10 relaxation in VASP, with the learned potential PET-MAD choosing the steps, 7 runs (128 to 132 atoms): 1,027 to 4,006 s each on 32 vCPUs (AMD EPYC, Intel Xeon).", "r²SCAN+rVV10 single point in VASP, after a rough start in RPBE, 8 runs (128 to 132 atoms): 540 to 1,219 s each on 32 vCPUs (AMD EPYC, Intel Xeon).", "r²SCAN+rVV10 relaxation of a molecule in VASP, with the learned potential PET-MAD choosing the steps (2 atoms): 61 s on 8 vCPUs (AMD EPYC).", "r²SCAN+rVV10 single point of a molecule in VASP, after a rough start in RPBE (2 atoms): 95 s on 8 vCPUs (AMD EPYC).", "relaxations with the learned potential PET-MAD and D3(BJ) (130 atoms): 84 s on 8 vCPUs (Intel Xeon).", "search for the step's paths with the learned potential PET-MAD and D3(BJ) (132 atoms): 4,420 s on 16 vCPUs (AMD EPYC).", "starts for a second search with the learned potential PET-MAD and D3(BJ) (132 atoms): 170 s on 8 vCPUs (Intel Xeon).", "searches for saddles and their ends with a learned potential, and not DFT (132 atoms): 18 s on one shared H100.", "single points on a second search's paths with the learned potential PET-MAD and D3(BJ) (132 atoms): 54 s on 4 vCPUs (AMD EPYC).", "r²SCAN+rVV10 search for saddles and their ends in VASP, with the learned potential PET-MAD choosing the steps (132 atoms): 29,125 s on 32 vCPUs (Intel Xeon).", "rev-vdW-DF2 single point in VASP, after a rough start in RPBE, 3 runs (130 to 132 atoms): 786 to 1,029 s each on 16 vCPUs (AMD EPYC, Intel Xeon).", "RPBE single point in VASP, after a rough start in RPBE, 3 runs (130 to 132 atoms): 625 to 881 s each on 16 vCPUs (AMD EPYC, Intel Xeon).", "HSE06-D3(BJ) single point in VASP, after a rough start in RPBE, 3 runs (130 to 132 atoms): 1,749 to 4,547 s each on 32 vCPUs (AMD EPYC).", "rev-vdW-DF2 single point of a molecule in VASP, after a rough start in RPBE (2 atoms): 32 s on 8 vCPUs (AMD EPYC).", "RPBE single point of a molecule in VASP, after a rough start in RPBE (2 atoms): 15 s on 8 vCPUs (AMD EPYC).", "HSE06-D3(BJ) single point of a molecule in VASP, after a rough start in RPBE (2 atoms): 23 s on 8 vCPUs (AMD EPYC).", "r²SCAN+rVV10 force constants by finite differences in VASP, 2 runs (130 to 132 atoms): 24,130 to 25,873 s each on 32 vCPUs (AMD EPYC, Intel Xeon).", "r²SCAN+rVV10 force constants by finite differences in VASP (2 atoms): 238 s on 8 vCPUs (AMD EPYC)."]}